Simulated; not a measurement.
{"formula": "Cr", "space_group": "Im-3m", "property": "relaxed structure and ground state", "method": {"name": "r²SCAN0", "program": "dft", "in_general": "The crystal is relaxed with density functional theory in a plane-wave PAW code, using r²SCAN0, a hybrid of r²SCAN with a quarter of exact exchange, with spin. DFT starts from a learned potential's guess (PET-MAD or PET-OMat) where that lies near the starting structure, and from the starting structure too where the guess goes far. A few collinear magnetic orders are tried wherever a moment survives, and the relaxation keeps the starting symmetry unless such an order lowers it. All this is at 0 K, for perfectly ordered crystals, without zero-point energy, spin–orbit coupling, a Hubbard U or long-range dispersion forces. Here r²SCAN relaxes each crystal first and searches its magnetic orders. r²SCAN0 then relaxes it again on a coarser k-mesh, and its energy is corrected to the usual mesh by the change that r²SCAN shows between the two. In HSE06, where we tested it, that leaves an error of about 2 meV per atom in an insulator, and up to 20 in a metal. Where both functionals give a crystal no moments and a gap of over 0.15 eV, and r²SCAN shows that the coarser mesh displaces its structure, that is corrected in the same way."}, "structure": {"cell": {"a": 3.079}, "sites": [["Cr", "2a", 0, 0, 0]], "relaxed_in": "r²SCAN0", "starting_structure": "a measured one from the Crystallography Open Database", "before_relaxation": {"space_group": "Im-3m", "cell": {"a": 2.884}, "sites": [["Cr", "2a", 0, 0, 0]]}}, "values": {"volume_Å3_per_atom": 14.59, "density_g_per_cm3": 5.92, "formation_energy_eV_per_atom": 0.004, "band_gap_eV": 0.48, "least_direct_gap_eV": 0.48, "magnetic_order": "antiferromagnetic", "net_spin_moment_μB_per_formula_unit": 0.0, "largest_atomic_spin_moment_μB": 3.38}, "measured": ["Measured at an unlisted temperature: a = 2.884 Å (National Bureau of Standards (U.S.), Circular 539, 5, 1955; COD 5000220). The relaxed volume is 21.7% larger."], "notes_on_the_results": {"notes": ["Relaxed Cr: space group Im-3m, 1 atom in the primitive cell, 14.59 Å³ per atom, 5.92 g/cm³", "Neighbours: Cr has 14 Cr (8 at 2.67 and 6 at 3.08 Å).", "Formation energy: 0.004 eV per atom, from antiferromagnetic bcc Cr (space group Im-3m).", "Magnetism: antiferromagnetic, with no net moment. Spins are opposed in all of the Cr–Cr pairs at 2.67 Å and in none at 3.08 Å. The spins form alternating (100) layers, 1.5 Å apart. The moments within atomic spheres, whose radii are about 0.4 of each atom's shortest bond and so grow with it, are Cr ±3.38 μB. This order is the lowest that a search in r²SCAN found from 12 collinear starts. r²SCAN0 didn't give both parallel and opposed spins in states that can be compared, so no energy between orders is given. In r²SCAN itself, the best order with opposed spins lies 260 meV per Cr below parallel spins.", "r²SCAN had relaxed the crystal to 12.99 Å³ per atom.", "Band gap (r²SCAN0): 0.48 eV, direct. That is in the zone of the magnetic cell, which is twice as large as the crystal's primitive cell and folds its bands. On this structure r²SCAN has no gap."]}, "run_times": {"this_calculation": ["r²SCAN single point, 18 runs: from 1 s (1 atom, 17×17×17 k-mesh, light settings) to 43 s (2 atoms, 2,916 k-points, spin-polarised, light settings) on 4 vCPUs (AMD EPYC), summing to 3.2 min.", "r²SCAN relaxation, 4 runs: from 5 s (1 atom, 20×20×20 k-mesh, 4 steps) to 32 s (2 atoms, 8,788 k-points, spin-polarised, 5 steps) on 4 vCPUs (AMD EPYC), summing to 71 s.", "r²SCAN0 single point, 4 runs (2 atoms, spin-polarised): from 19 s (500 k-points) to 2.4 min (2,048 k-points) on 16 vCPUs, summing to 4.5 min.", "r²SCAN0 relaxation (2 atoms, 2,048 k-points, spin-polarised, 5 steps): 4.7 min on 16 vCPUs (AMD EPYC).", "r²SCAN single point with band energies, 4 runs (2 atoms, 6,750 k-points, spin-polarised): from 3 s (bands at 6 k-points) to 8 s (bands at 737 k-points) on 4 vCPUs (AMD EPYC), summing to 20 s.", "r²SCAN0 single point with band energies, 4 runs (2 atoms, 500 k-points, spin-polarised): from 27 s (bands at 6 k-points) to 31 s (bands at 7 k-points) on 16 vCPUs (AMD EPYC), summing to 1.9 min.", "Together these used 3.3 vCPU-hours."]}}